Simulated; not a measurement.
{"formula": "K6InSn2", "space_group": "R-3m", "property": "orbital make-up of the electronic states", "method": {"name": "r²SCAN, with Löwdin's projections of the states", "program": "our DFT code", "known_error": "In our tests on 61 crystals, our DFT code and VASP agreed within 0.05 eV on a centre and 1 point on a share nine times in ten, but another choice of orbitals often changes a share by 10 to 60% of itself, and typically moves a centre by 0.1 eV, or by 0.3 for an early metal's d and 0.7 for a metal's p."}, "notes": ["Our DFT code projects the states on free atoms' orbitals, made orthogonal by Löwdin's method, and our own script averages over energy, so counts and shares are approximate.", "A shell's centre is the mean energy of the middle 80% of its filled states, over all its element's atoms, and its marks are the means around their 10% and 90% points. Its count includes its share of the bonds, so a formally empty shell has one too.", "Energies are from the Fermi level, and states are counted down to −17 eV. A shell may have gaps between its marks, so its centre is a mean and needn't be a level. Weight in a distant band can pull a mark far out, and the centre too.", "Densities of states are of both spins, and are converged to about 5%, except beside narrow peaks and in dips. Those at the Fermi level are averaged over about 0.1 eV, so beside a steep edge they take in its tail.", "The empty d shell of K isn't projected on, though those of Ca, Sr and Ba are. So the other atoms' figures take in part of that weight, and can read up to about a fifth higher than they would beside one of those three.", "These states are calculated without spin–orbit coupling, which would split In 5p and Sn 5p."], "caution": "Some of these results are doubtful; see the notes after them.", "values": {"filled_shells": {"K 3p": {"electrons_per_atom": 6.0, "centre_eV": -16.05, "lower_mark_eV": -16.3, "upper_mark_eV": -15.7}, "In 5s": {"electrons_per_atom": 1.3, "centre_eV": -5.75, "lower_mark_eV": -7.7, "upper_mark_eV": -4.3}, "In 5p": {"electrons_per_atom": 2.4, "centre_eV": -2.26, "lower_mark_eV": -7.1, "upper_mark_eV": -0.7}, "Sn 5s": {"electrons_per_atom": 1.6, "centre_eV": -6.85, "lower_mark_eV": -7.7, "upper_mark_eV": -3.9}, "Sn 5p": {"electrons_per_atom": 3.5, "centre_eV": -1.39, "lower_mark_eV": -3.3, "upper_mark_eV": -0.6}}, "states_at_the_fermi_level_per_eV_per_atom": 0.36, "mean_states_per_eV_per_atom_in_ranges_from_the_fermi_level": {"−1.5 to 0 eV": 0.48, "−0.3 to 0 eV": 0.32, "0 to 0.3 eV": 0.3, "0 to 1.5 eV": 0.54}, "shares_at_the_fermi_level_percent": {"In 5p": 30, "Sn 5p": 18, "Sn 5s": 4, "In 5s": 1, "the rest": 47}, "states_at_the_fermi_level_per_eV_per_atom_of_its_element": {"In 5s": 0.042, "In 5p": 0.96, "Sn 5s": 0.06, "Sn 5p": 0.28}}, "structure": {"cell": {"a": 6.304, "c": 33.792}, "sites": [["K", "6c", 0, 0, 0.1895], ["K", "6c", 0, 0, 0.3002], ["K", "6c", 0, 0, 0.4216], ["In", "3a", 0, 0, 0], ["Sn", "6c", 0, 0, 0.0825]], "relaxed_in": "r²SCAN", "starting_structure": "a calculated one from the Alexandria database"}, "ground_state": {"method": "r²SCAN", "program": "our DFT code", "energy_above_hull_meV_per_atom": 0, "magnetic_order": "none"}, "notes_on_the_results": {"notes": ["Within 1.5 eV of the Fermi level the density of states, per eV and atom and averaged over about 0.1 eV, is highest (1.40) at −1.35 eV. It stays above half of that from −1.73 to −1.23 eV, which reaches beyond those 1.5 eV. Within 1.5 eV of the Fermi level it is lowest (0.077) at −0.45 eV.", "The rest of the states lies in shells that aren't named, such as most elements' outer s, or in no orbital, as between the atoms. At the Fermi level it is so large that the named shells are a poor description. Most metals' empty p shells aren't projected on, so their neighbours' counts and shares take in part of that weight."]}, "run_times": {"this_property": ["Our DFT code, r²SCAN single point with density of states (9 atoms, 7×7×7 k-mesh, 12×12×12 k-mesh for the density of states): 15 s on 16 vCPUs (AMD EPYC)."]}}